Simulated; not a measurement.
{"formula": "K2NpHfO6", "space_group": "Fm-3m", "property": "electric field gradients and quadrupole couplings", "method": {"name": "r²SCAN+U (U = 1 eV on Np)", "program": "dft", "known_error": "In our tests on 74 crystals, none a known magnet or with a U, 83 quadrupole couplings lay typically 10% from the measured ones, but small ones can be far off, and in four salts with nearly degenerate d orbitals Fe's Mössbauer splittings were mostly 1.6 to 3 times too large."}, "notes": ["The gradients are for atoms at rest. Vzz is the tensor's principal value of largest size. A coupling is the size of eQVzz/h, for the isotope's tabulated quadrupole moment Q (Stone, IAEA, INDC(NDS)-0833, 2021).", "Spin–orbit coupling is left out, which can move the gradients at and beside Np and Hf. In our tests it moved some heavy elements' by next to nothing, and Bi's in Bi₂Se₃ by over half.", "The gradients are those of the magnetic state, whose order, uneven filling of the orbitals or slight distortion can give a site a gradient or an asymmetry that the structure's symmetry forbids. Where it makes a site's atoms differ, the largest is given. An NQR line leaves out the hyperfine field of that order, which would split it.", "The remaining notes are on the crystal's structure and ground state.", "The ground state's moments on neptunium are the spins alone, without the orbital moments that spin–orbit coupling brings. The real moments on neptunium, and their order, may be quite different, or they may vanish.", "With spin–orbit coupling a gap in r²SCAN+U is usually too narrow, so it needn't be nearer the real one than the gap without.", "r²SCAN+U can choose the wrong magnetic order, or give one to a crystal that really has none."], "caution": "The crystal's structure or ground state is in some doubt; see the notes after the results.", "values": {"sites": {"K": {"Vzz_1e21_V_per_m2": 0.0}, "Np": {"Vzz_1e21_V_per_m2": 0.0}, "Hf": {"Vzz_1e21_V_per_m2": 0.0}, "O": {"Vzz_1e21_V_per_m2": 3.08, "asymmetry": 0.0, "Vzz_axis": "along ⟨100⟩ (along its bonds to Hf and Np)", "isotope": "17O", "quadrupole_coupling_size_MHz": 1.91, "highest_NQR_line_MHz": 0.572}}}, "structure": {"cell": {"a": 8.31}, "sites": [["K", "8c", 0.25, 0.25, 0.25], ["Np", "4a", 0, 0, 0], ["Hf", "4b", 0.5, 0.5, 0.5], ["O", "24e", 0.2492, 0, 0]], "relaxed_in": "r²SCAN+U (U = 1 eV on Np)", "starting_structure": "a calculated one from the Alexandria database"}, "ground_state": {"method": "r²SCAN+U", "program": "dft", "energy_above_hull_meV_per_atom": 7, "magnetic_order": "antiferromagnetic"}, "notes_on_the_results": {"notes": ["Among the atoms of O, Vzz lies along 3 different directions.", "By Löwdin's projections, O's p orbital along the axis of Vzz holds 1.54 electrons, and the two across it 1.68 each on average. These counts move charge from anions to cations, so they compare only between sites with like neighbours, and to about 0.03 electron. In our tests an imbalance of under 0.2 electron followed the gradient poorly.", "The remaining notes are on the crystal's structure and ground state.", "The electrons with a U may settle in several states, and this is the lowest that a search found in this cell."]}, "run_times": {"this_property": ["r²SCAN+U single point with electric field gradients (20 atoms, 256 k-points, spin-polarised): 29 s on 16 vCPUs (Intel Xeon).", "r²SCAN+U single point (20 atoms, 256 k-points, spin-polarised): 69 s on 16 vCPUs (Intel Xeon).", "Together these used 26 vCPU-minutes."]}}